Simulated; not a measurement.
{"formula": "TaW3Mo4", "space_group": "Immm", "property": "plasma frequency and Fermi velocity", "method": {"name": "r²SCAN", "program": "The DFT code and BoltzTraP2 26.3.1", "known_error": "In our tests on 28 metals, its plasma frequencies missed the measured ones by 13% in the median and were mostly too high, most of all in the magnets Fe and FeSn, at 1.7 and 2.6 times the measured."}, "notes": ["BoltzTraP2 interpolated the bands from 5741 irreducible k-points. The sums over the Fermi surface are at 300 K, without spin–orbit coupling. The plasma frequency is Drude's, unscreened. All electrons are taken to have one mean free path λ, which isn't calculated. Correlations that make electrons heavier are left out."], "caution": "The crystal's structure or ground state is in some doubt; see the notes after the results.", "structure": {"cell": {"a": 3.173, "b": 4.497, "c": 17.942}, "sites": [["Ta", "2a", 0, 0, 0], ["W", "2c", 0.5, 0.5, 0], ["W", "4i", 0, 0, 0.2496], ["Mo", "4j", 0.5, 0, 0.1274], ["Mo", "4j", 0.5, 0, 0.3746]], "relaxed_in": "r²SCAN", "starting_structure": "a calculated one from the Alexandria database"}, "values": {"plasma_frequency_eV": 6.82, "rms_fermi_velocity_1e5_m_per_s": 8.14, "resistivity_times_mean_free_path_1e-16_ohm_m2": 9.16, "lowest_plasma_frequency_eV": 6.4, "highest_plasma_frequency_eV": 7.2, "resistivity_times_mean_free_path_along_best_axis_1e-16_ohm_m2": 8.3, "resistivity_times_mean_free_path_along_worst_axis_1e-16_ohm_m2": 10.3}, "ground_state": {"method": "r²SCAN", "program": "dft", "energy_above_hull_meV_per_atom": 23, "magnetic_order": "none"}, "notes_on_the_results": {"notes": ["The plasma frequency is 7.20 eV along b, 6.85 along a and 6.40 along c, with a root mean square of 6.82. On their own k-mesh, these sums have 0.43 states per eV and atom at the Fermi level.", "The resistivity times λ is 8.30 × 10⁻¹⁶ Ω m² along b, 9.07 along a and 10.3 along c, with a harmonic mean of 9.16.", "The remaining notes are on the crystal's structure and ground state.", "Another structure of this formula, one from Alexandria in space group Pmmm, lies 21 meV per atom below the crystal."]}, "run_times": {"this_property": ["r²SCAN single point with band energies (8 atoms, 400 k-points, bands at 120 k-points): 18 s on 4 vCPUs (Intel Xeon).", "r²SCAN single point with band energies, 13 runs (8 atoms, 400 k-points): from 10 s (bands at 278 k-points) to 30 s (bands at 986 k-points) on 16 vCPUs (AMD EPYC), summing to 3.4 min.", "BoltzTraP2, band interpolation and Boltzmann transport, 4 runs (8 atoms): from 17 s (11 bands, 120 irreducible k-points) to 33 s (11 bands, 1,972 irreducible k-points) on 4 vCPUs (AMD EPYC), summing to 89 s.", "BoltzTraP2, band interpolation and Boltzmann transport (8 atoms, 11 bands, 5,741 irreducible k-points): 1.9 min on 32 vCPUs (Intel Xeon).", "Together these used 2.0 vCPU-hours."]}}